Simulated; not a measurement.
{"formula": "InGa3Sn2", "space_group": "Cmcm", "property": "Mössbauer parameters", "of": {"nucleus": "119Sn"}, "method": {"name": "r²SCAN", "program": "dft", "known_error": "In our tests its isomer shifts missed 27 measured ones by 0.12 mm/s on average, and its splittings were typically a quarter off, and too large for tin(II)."}, "notes": ["The parameters are for atoms at rest. Velocities are for the γ ray of 23.87 keV. The splitting has the sign of eQVzz, for the excited level's tabulated quadrupole moment Q of −132 mb (Stone, IAEA, INDC(NDS)-0833, 2021).", "The isomer shift is against CaSnO₃ or SnO₂, from the density at the nucleus by a straight line that is fitted to the measured shifts of 27 sites. How well it ranks similar crystals hasn't been tested.", "Spin–orbit coupling is left out, which can move the gradients at and beside In and Sn. In our tests it moved some heavy elements' by next to nothing, and Bi's in Bi₂Se₃ by over half.", "The remaining notes are on the crystal's structure and ground state.", "r²SCAN puts grey tin, the reference for Sn, about 0.1 eV per atom too far below white tin, the metal (against the real difference in Mehl et al., arXiv:2010.07168). So a metal's formation energy can be about 0.1 eV too high for each Sn atom, as our fit to measured intermetallics also finds, with a wide scatter. That changes its energy above the hull only where elemental Sn is a competing phase."], "values": {"sites": {"Sn": {"isomer_shift_mm_per_s": 2.57, "quadrupole_splitting_mm_per_s": -0.27, "Vzz_1e21_V_per_m2": 3.25, "asymmetry": 0.32, "Vzz_axis": "along c"}}}, "structure": {"cell": {"a": 13.107, "b": 7.616, "c": 5.725}, "sites": [["In", "4c", 0, 0.3342, 0.25], ["Ga", "4a", 0, 0, 0], ["Ga", "8e", 0.3319, 0, 0], ["Sn", "8g", 0.1659, 0.8324, 0.25]], "relaxed_in": "r²SCAN", "starting_structure": "a calculated one from the Alexandria database"}, "ground_state": {"method": "r²SCAN", "program": "dft", "energy_above_hull_meV_per_atom": 105, "magnetic_order": "none"}, "notes_on_the_results": {"notes": ["At Sn, a coarser mesh of k-points changes the quadrupole splitting by 0.02 mm/s.", "By Löwdin's projections, Sn's valence shell holds 1.43 s and 2.22 p electrons, of which the p orbital along the axis of Vzz holds 0.74 electrons, and the two across it 0.74 each on average. These counts move charge from anions to cations, so they compare only between sites with like neighbours, and to about 0.03 electron. In our tests an imbalance of under 0.2 electron followed the gradient poorly. In a few test crystals an s electron was worth about +3.6 mm/s of shift, and a p electron −0.4."]}, "run_times": {"this_property": ["r²SCAN single point with electric field gradients, 2 runs (12 atoms): 13 s (336 k-points) and 30 s (756 k-points) on 16 vCPUs (Intel Xeon).", "r²SCAN single point (12 atoms, 336 k-points): 21 s on 16 vCPUs (Intel Xeon).", "Together these used 17 vCPU-minutes."]}}